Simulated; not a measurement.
{"formula": "Cr2O5", "space_group": "P2_12_12_1", "property": "band gap", "method": {"name": "HSE06, without phonons or spin–orbit coupling", "program": "dft", "known_error": "In our tests on 44 magnetic insulators of 3d metals, HSE06 missed the measured gap, mostly an edge of absorption, by 0.7 eV on average, and was usually too wide."}, "notes": ["The least direct gap is taken within one spin.", "HSE06's band edges were sought on its k-mesh, at points where the ground state's bands lie at or near their edges, and where its own levels pointed to a narrower gap. So a place that symmetry doesn't fix is usually taken from those bands, and is only rough.", "HSE06 can hold up moments and open a false gap in a compound that is really a metal, as many with one d electron or a mixed valence are.", "Coordinates of k are in the reciprocal axes of the conventional cell.", "The remaining notes are on the crystal's structure and ground state.", "r²SCAN+U can choose the wrong magnetic order, or give one to a crystal that really has none."], "caution": "The crystal's structure or ground state is in some doubt; see the notes after the results.", "values": {"band_gap_eV": 1.74, "gap_type": "indirect", "valence_top_at": "zone-boundary point k = (0.5, 0, 0.5)", "conduction_bottom_at": "Γ", "least_direct_gap_eV": 1.93, "least_direct_gap_at": "near k = (0.28, 0, 0.14)", "sizes_of_the_largest_moments_within_atomic_spheres_μB": {"Cr": 1.91, "O": 0.42}}, "structure": {"cell": {"a": 4.854, "b": 8.609, "c": 9.212}, "sites": [["Cr", "4a", 0.1023, 0.03, 0.2798], ["Cr", "4a", 0.1166, 0.6573, 0.911], ["O", "4a", 0.038, 0.0089, 0.455], ["O", "4a", 0.0786, 0.3144, 0.5194], ["O", "4a", 0.1809, 0.1037, 0.7268], ["O", "4a", 0.1844, 0.5166, 0.3135], ["O", "4a", 0.2298, 0.2051, 0.259]], "relaxed_in": "r²SCAN+U (U = 1 eV on Cr)", "starting_structure": "a calculated one from the Materials Project"}, "ground_state": {"method": "r²SCAN+U", "program": "dft", "energy_above_hull_meV_per_atom": 60, "band_gap_eV": 0.52, "magnetic_order": "ferromagnetic", "kind_of_order_is_decided_in_this_method": false}, "notes_on_the_results": {"notes": ["Both edges belong to the majority spin.", "The remaining notes are on the crystal's structure and ground state.", "The magnetic order is undecided, since the lowest states are too close to rank with confidence."]}, "run_times": {"this_property": ["HSE06 single point with band energies (28 atoms, 45 k-points, bands at 8 k-points, spin-polarised): 2.3 min on 16 vCPUs (AMD EPYC)."]}}